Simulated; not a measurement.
{"film": "TiSi2", "face": "C49-TiSi₂(021)", "precursor": "Ti(N(CH3)2)3Cp", "co_reactants": ["SiH2I2"], "abbreviations": {"CpH": "cyclopentadiene, C5H6", "Cp": "cyclopentadienyl, C5H5"}, "about": "A calculated cycle of thermal atomic layer deposition (ALD), in growth on one face of the film itself, so it says nothing of nucleation on another material. Its values are calculated, and use a measurement only where they say so. The precursor and the process may never have been tried, and volatility wasn't calculated. * marks an adsorbed species, (g) a gas and (s) a solid. Formulas show which atoms are joined, and no multiple bonds.", "caveat": "In rev-vdW-DF2's tests of this slab with Cl, CO and an adatom, a finer k-mesh than the energies' moved an energy of adsorption by up to 0.010 eV (0.7%), a wider cell (where the site was the same) by 0.01 eV (0.8%), and more held layers by 0.04 eV (3.3%), where the percentages are of those energies' mean size. By rev-vdW-DF2's static energies this ending would take up more Si even at the film's Si-poor limit, so a lone fragment here binds to a face that would probably be partly covered. The solid TiSi2 of a cycle's reactions is the usual form, against which this one's static energy is -0.015 eV an atom in rev-vdW-DF2. The film is taken to be this form of the crystal, though it may grow in another, or be amorphous.", "series": ["Thermal ALD on C49-TiSi₂(021) with SiH2I2, in which the metal's precursor changes", "Thermal ALD on C49-TiSi₂(021) from Ti(N(CH3)2)3Cp, in which the co-reactant changes", "Thermal ALD from Ti(N(CH3)2)3Cp and SiH2I2, in which the film or its face changes"], "conditions": "Ti(N(CH3)2)3Cp at 10 Pa for 2 s, then SiH2I2 at 100 Pa for 10 s, each followed by 5 s in vacuum.", "method": {"slab": "The slab was cut from the crystal at rev-vdW-DF2's lattice (a = 3.537, b = 13.585, c = 3.572 Å), and is 8.6 Å thick, with its lowest 56% of atoms held and Si outermost. In rev-vdW-DF2 it had the lowest surface energy, by only 0.1%, of 34 endings of 9 low-index faces that aren't polar, each in its smallest cell, at chemical potentials midway between those of the film's equilibria with its two neighbouring solids.", "dft": "Plane-wave PAW DFT in our DFT code. Each adsorbed fragment and each step was calculated alone on a slab about 11 to 14 Å wide. Learned potentials proposed poses and paths, and rev-vdW-DF2 gave the structures and the adsorbates' harmonic vibrations. r²SCAN+rVV10, optB88-vdW and RPBE are single points on those. optB88-vdW is close kin to rev-vdW-DF2, so their agreement shows little. RPBE has no dispersion, and can leave a molecule unbound on those structures, which acts as a false barrier to its landing, so its kinetics means little for bulky precursors.", "network": "The steps were listed by rule: the loss of each ligand, the scissions of small fragments, chosen transfers of H and of ligands, and the ways to volatile products. A step outside that list may be faster. A metal complex or silane that any of our cycles doses is taken only in the pose in which it lands, even where a step makes it on the face. Some have a form that is lower by 0.2 to about 2 eV, so such a step can be far too slow. A larger ligand breaks down only by the one or two routes that a rough search with the learned potential PET-MAD found easiest, and takes H in one order. That choice matters: for one Ru precursor, adding other cycles' carbon fragments cut the growth 7 to 600 times, and the precursor's own deposition thousands of times.", "rates": "Harmonic transition-state theory, on the adsorbates' own modes less a saddle's lowest, with those under 50 cm⁻¹ raised to that, and ideal gases with their full entropy. There's no tunnelling, and equivalent paths count once. Diffusion and a molecule's landing in its adsorbed state are assumed to have no barrier. An atom joins or leaves a solid, with no barrier, as a bare adatom. On a flat face a lone one usually lies well above the solid, so the last ligand may leave more easily at a real step or island. A metal atom can also do so with one of the face's O, as at a kink, and in a further run with one halogen. Either can give etching, which may or may not be real. Where DFT's layers of a compound film's own elements, or of Al or Zn, gather into islands, atoms also pass straight between those and the solids, which can speed etching as well as growth, though a step's values are a lone adatom's. Other atoms first have to leave theirs.", "simulation": "Our own mean-field rate equations, with 15 sites a nm² and nothing fitted to measurements, ran from the clean face for up to 100 cycles. Residues can go on building up for thousands, so even a growth that isn't marked as still changing may later fall, or stop. By-products never return, one with a metal, Si or B but no C or H leaves no faster than its vapour pressure in that functional allows (where it isn't also a reactant, and the calculated solids and 100 Pa of O2 can make it up; RPBE's is often many powers of ten above the others', and can give false etching), and the face keeps its structure. In a cycle, residues stay on top and block the face, and a solid that their chemical potentials favour is only noted. The precursor was also run by itself, on the steps that all its cycles on this face share, and once more with its metal's carbides, nitrides, oxides and phosphides free to grow and one atomic layer of the film within reach. Any carbon of its own can also become graphite, with no barrier, in a third such run, and in no other. In those three its own O, and its N except on a nitride, are crowded as its other fragments are. No other solid has a surface of its own, so the model can miss the growth of an oxide that ends a real window. The cycles ended sooner only where they repeated exactly, or were very slow to integrate. Any others are marked as still changing if their deposit varied by over 5% plus 0.005 atoms a nm² in the last 30, unless they swing. A swing's mean can depend on the time steps. The metal and each calculated compound of the film's two elements can grow, with no barrier to nucleation or to mixing, though a bare metal atom reaches a compound only through its pure solid, and one atomic layer of the earlier film can react in each cycle, or in the whole of a reactant's run by itself. Many windows rest on that depth. Si or B that nothing takes up stays adsorbed, so its dose limits itself by assumption. Bare foreign adatoms that are under 1e-20 a site name no solid, unless the face also holds islands of them, or bare carbon chains. A gas whose solids weren't calculated is assumed to have another halide's vapour pressure: TiI3 takes TiBr3's and TiI4 takes TiBr4's. In rev-vdW-DF2 at 300 °C, 37 pairs of one metal's like chlorides, bromides and iodides, of which at least one was under 100 Pa, differed by a mean 0.8 powers of ten (6% of the free energy of vaporisation), and Mo's and Rh's fluorides by up to 4.", "crowding": "A fragment's binding weakens as in DFT's layers of it, or of one with the same two or more atoms other than H, and steeply beyond the densest, which a small cell can make too sharp for a large ligand. Any other, and NH3, is raised by the layer's spreading pressure times its van der Waals footprint, and if it's volatile by at most its binding. Any attraction in DFT's layers is left out, unless single atoms gather into islands. A gas with a calculated vapour pressure counts as volatile above 1e-4 Pa, a sharp switch that can itself start or stop the growth. Only this cycle's own layers lend their curves, so another cycle on this face may crowd the same fragment differently. A molecule that may lie on top of the layer takes almost no room, so one that evaporates slowly can pile up past a layer. A metal complex's saddle is raised as its reactants are, and any other by the mean of its two sides. There are no hydrogen bonds between unlike species, so NH3 and H2O are hindered too much. In 5678 of our rev-vdW-DF2 calculations of a fragment or a saddle in a layer of another, made after this rule was chosen, the mean rise was 0.52 eV, and 0.80 eV by this rule, whose mean error was 0.50 eV (77% of the rises' mean size). 40% of those layers were of O, CO, Cl or F, and 75% on pure metals. A full layer can jam, since a step's products need their whole size in it, which can give a false lack of growth. Growth can be very sensitive to those sizes: making one residue 7% smaller cut one cycle's a hundredfold, and giving fragments that differ only in H their own sizes, in place of one, moved some onsets by over 200 K, in several functionals alike. The model also assumes that H crowds only H, that bare metal atoms crowd only each other, that a co-reactant's own O, N, halogen, Si, B, Al or Zn species crowd only each other (but for O beside a halide or oxide precursor), and that all the rest crowd each other. In DFT's layers those groups do crowd each other. The assumption stands in for a real layer's defects and for reactions on top of it, so the groups' amounts can add up to more than a real face holds. One further run has a single group. Where a layer was calculated in two cells, and its lone fragment binds more strongly in the wider one than in the narrower, that gain is left out, as is any smaller repulsion."}, "checks_against_measurements": ["This model missed our pass mark against published processes (70% of each outcome right, and temperatures within 50 K, better than guessing their median and 75% in order). So did an earlier version, whose cases guided its changes. It ran at its own doses, on flat faces, and is fitted to no case, but wasn't built blind to any. Growth counted, self-limited or not, at any temperature that the paper tried, unless one foreign solid stayed favoured. The figures are rev-vdW-DF2's. Its new cases are too few for a pass. Of 6 processes that grew the metal, it grew it in 3, but all of those are just old cases with one more dose. In 6 that grew an oxide or a nitride, it grew no metal, but nothing else either. For 7 precursors, its temperatures of decomposition were a mean 219 K from the published ones (42% of the absolute temperature; +162 K with its sign), or 120 K (23%; +40 K) if their carbon can become graphite, against 85 K for guessing their median. Many of the published ones are only upper bounds, and one is disputed. On the old cases, which are no test of the changes, it grew the metal in 19 of the 24 that did (RPBE in 4, and rev-vdW-DF2 in 2 if every adsorbate crowds every other), and wrongly in 3 of the 11 that didn't. It was off by 78 K (16%; +58 K) in 18 lowest reported temperatures of growth, against 47 K for guessing, and by 267 K (50%; +255 K) in 8 of decomposition, or 126 K (24%; +37 K) with graphite, against 86 K. Temperatures outside 50 to 650 °C count as those ends, and without graphite 9 of the 15 precursors didn't decompose below 650 °C. Most of the processes that grew the metal burn the ligands of Ru, Rh or Ir, and none confirms the model's growth from a chloride, or of a silicide or an aluminide.", "The model also missed our pass mark on published processes for Co, Cu, Ni, Pt, W and four nitrides, with no silicide or aluminide among them. They were listed beforehand, but the model was then changed after runs on closely related cycles, and a few weren't calculated. In rev-vdW-DF2 it grew the metal in 13 of 15 that did (7 if every adsorbate crowds every other, and 4 in RPBE), though two of those were only a Cu precursor's own decomposition. The count stayed at 13 until more of nitrogen's steps were added, which made it 14, but that came after these results had been seen, so the gain is no test. It grew the metal in just 2 of 12 more that had been set aside as poorer tests. It grew a conducting nitride in 2 of 10 that did, and only from 450 °C. Of 28 that gave an oxide, another nitride or nothing, it wrongly grew the conductor in 11 (4 with that crowding), and nothing in 14. With O₂ or O₃ as the only co-reactant, all 12 processes of Co, Cu, Ni and W really gave oxides, but it gave the metal in 7. It was off by a mean 122 K (23% of the absolute temperature; +89 K with its sign) in 11 lowest reported temperatures of growth, most of all on the nitrides, against 79 K for guessing their median. In 11 temperatures of decomposition, many only bounds and none on Cu or Ni, it was off by 264 K (51%; +264 K), or 135 K (26%; +84 K) with graphite, against 66 K. Those figures count as 650 °C the 2 that didn't grow below that, and the 7 that didn't decompose (1 with graphite).", "Against the tabulated enthalpies of 26 whole reactions of 12 precursors (halides, carbonyls and RuO₄), for each molecule of precursor, the mean absolute error was 1.57 eV (47% of the mean size) in rev-vdW-DF2, 1.59 (47%) in r²SCAN+rVV10, 1.94 (57%) in optB88-vdW and 1.76 (52%) in RPBE. Every one was too far uphill in every method, so the methods' spread doesn't show this error. VASP repeated three of them in all but RPBE, and was a further 0.05 to 0.36 eV uphill (2% to 13% of the error). In rev-vdW-DF2, 93 differences between them of over 0.3 eV (5.1 on average) were 15% off, and 95% had the right sign. So rev-vdW-DF2 missed our pass mark (0.5 eV and 15%). For 3 that burn two precursors' ligands, the mean absolute error was 5.53 eV (8.9% of the mean size) in rev-vdW-DF2, 4.46 (7.1%) in r²SCAN+rVV10, 5.67 (9.1%) in optB88-vdW and 4.88 (7.8%) in RPBE. So rev-vdW-DF2 missed our pass mark (the same).", "Against 15 barriers of small molecules on Ru, Rh, Ir and NiAl, derived from measurements (three are those of functionals that match molecular beams, one of them RPBE), the mean absolute error was 0.41 eV (46% of the mean size) in rev-vdW-DF2, 0.50 (55%) in r²SCAN+rVV10, 0.35 (39%) in optB88-vdW and 0.16 (18%) in RPBE. On average rev-vdW-DF2 put the 7 from the gas 0.56 eV (77%) too low, the 5 splittings on the surface 0.29 eV (31%) too low and the 3 recombinations 0.28 eV (22%) too high. In rev-vdW-DF2, 29 differences between them of over 0.2 eV (0.87 on average) were 58% off, and 86% had the right sign. So rev-vdW-DF2 missed our pass mark (0.2 eV and 25%, with differences under 50% off and 85% right in sign). RPBE met it. Trends between faces are barely tested. No measured case had a halogen, a precursor or a large ligand, or was on Mo or a silicide.", "Against 9 binding energies of H, O and small molecules on Ru, Rh and Ir, derived from measurements, the mean absolute error was 0.33 eV (29% of the mean size) in rev-vdW-DF2, 0.49 (43%) in r²SCAN+rVV10, 0.33 (29%) in optB88-vdW and 0.29 (25%) in RPBE. In rev-vdW-DF2, all of them were too strong. RPBE's error is mostly that of NH₃ and two alkanes, which it binds too weakly or not at all. In rev-vdW-DF2, 7 differences between them of over 0.2 eV (0.61 on average) were 25% off, and 100% had the right sign. So rev-vdW-DF2 missed our pass mark (0.2 eV and 25%, with differences under 50% off and 85% right in sign). Trends between faces are barely tested. No measured case had a halogen, a precursor or a large ligand, or was on Mo or a compound."], "this_network": {"fragments": 124, "steps": {"with a saddle": 172, "with no saddle on their lowest proposed path": 4, "with an estimated top": 6, "dropped, since a fragment of theirs falls apart by itself": 1}, "layers": 19}, "how_steps_are_given": "Each functional's list is the reaction energy and the barrier (electronic, in eV), and log10 of the rate constant per second at 200, 300 and 400 °C. All are for the bare face, and count from reactants that lie apart, so crowding changes them. A rate is the constant times each reactant's coverage, and a landing's is for one site at its dose's pressure. The bonds and the prefactor are rev-vdW-DF2's, and the prefactor goes with the electronic barrier at 300 °C. The lists of fastest steps rank only scissions, chosen transfers and desorption, and not additions or most other reverse steps, which may be faster.", "cycle": {"simulation": "rev-vdW-DF2's at 400 °C", "outcome": "no growth of TiSi2, with solid SiC favoured", "route": "A closed route for one unit of film, which doesn't run at any useful rate. It's pieced together from the commonest steps in any of that simulation's cycles, with a preference for taking up a co-reactant and for ordinary by-products.", "net": {"reaction": "Ti(N(CH3)2)3Cp(g) + 2 SiH2I2(g) → TiSi2(s) + CpH(g) + 3 CH3NCH2(g) + H2(g) + 4 HI(g)", "electronic energy, and free energy at 200, 300 and 400 °C with each gas at 1 bar, in eV": {"rev-vdW-DF2": [6.55, 1.9, 1.07, 0.24], "r²SCAN+rVV10": [7.34, 2.7, 1.87, 1.04], "optB88-vdW": [7.11, 2.47, 1.64, 0.81], "RPBE": [5.52, 0.88, 0.04, -0.79]}, "agreement": "The functionals agree on the sign at 300 °C, where they differ by up to 1.83 eV, or 158% of its mean size.", "by_other_methods": {"about": "Enthalpy at 298 K, partly from measurement. The gases and the solid's free atoms are in each method, in Gaussians, with rev-vdW-DF2's vibrations. The atoms condense by their elements' measured enthalpies of sublimation (CRC Handbook, 2000), and a compound forms from its elements in rev-vdW-DF2. It has no spin–orbit coupling, whose lowering of a heavy atom would put deposition further downhill. No rate or simulation uses it. Against the tabulated enthalpies of 12 reductions of gaseous halides and oxides by H₂, the mean absolute error was 0.46 eV (20% of the mean size) in ωB97M-V, 0.55 (23%) in ωB97M(2) and 0.35 (15%) in CCSD(T). So ωB97M-V missed our pass mark (0.5 eV and 15%). On the 26 reactions by which the slabs' methods were checked, the mean absolute error was 0.72 eV (21% of the mean size) in ωB97M-V, 0.85 (25%) in ωB97M(2) and 0.32 (9.4%) in CCSD(T). On the 3 that burn ligands, the mean absolute error was 1.68 eV (2.7% of the mean size) in ωB97M-V, 1.68 (2.7%) in ωB97M(2) and 0.32 (2.1%) in CCSD(T) (on the 1 that gave a value). No scored case had Rh or Ir.", "enthalpy_at_25_°C_eV": {"CCSD(T)": 5.88, "ωB97M-V": 5.36, "ωB97M(2)": 5.97}}}, "doses": [{"dose": "Ti(N(CH3)2)3Cp", "sum": "Ti(N(CH3)2)3Cp(g) + 2 Si* → TiSi2(s) + CpH(g) + 3 CH3NCH2(g) + H2(g)", "steps": [{"step": "Ti(N(CH3)2)3Cp(g) → Ti(N(CH3)2)3(Cp)*", "rev-vdW-DF2": [-1.23, 0.0, 3.7, 3.7, 3.6], "r²SCAN+rVV10": [-1.4, 0.0, 3.7, 3.7, 3.6], "optB88-vdW": [-1.35, 0.0, 3.7, 3.7, 3.6], "RPBE": [0.46, 0.46, -10.0, -8.8, -8.0]}, {"step": "Ti(N(CH3)2)3(Cp)* → Ti(CH3NCH2)(N(CH3)2)2(Cp)* + H*", "rev-vdW-DF2": [-0.31, 0.89, 6.8, 8.2, 9.2], "r²SCAN+rVV10": [-0.43, 0.94, 6.3, 7.8, 8.8], "optB88-vdW": [-0.25, 0.89, 6.7, 8.1, 9.2], "RPBE": [0.13, 0.41, 11.9, 12.1, 12.1], "bonds_at_the_saddle": "C–H 1.53 Å", "log10_prefactor": 16.0}, {"step": "Ti(CH3NCH2)(N(CH3)2)2(Cp)* → Ti(N(CH3)2)2(Cp)* + CH3NCH2*", "rev-vdW-DF2": [-0.91, 0.98, 1.7, 3.6, 4.9], "r²SCAN+rVV10": [-1.0, 0.79, 3.7, 5.2, 6.3], "optB88-vdW": [-0.74, 1.02, 1.2, 3.2, 4.5], "RPBE": [-0.28, 1.25, -1.1, 1.2, 2.9], "bonds_at_the_saddle": "Ti–N 3.39 Å", "log10_prefactor": 12.2}, {"step": "Ti(N(CH3)2)2(Cp)* → Ti(N(CH3)2)(Cp)* + N(CH3)2*", "rev-vdW-DF2": [-0.89, 0.16, 11.0, 11.2, 11.5], "r²SCAN+rVV10": [-0.89, 0.21, 10.5, 10.8, 11.1], "optB88-vdW": [-0.83, 0.13, 11.3, 11.5, 11.7], "RPBE": [-0.87, 0.04, 12.3, 12.3, 12.4], "bonds_at_the_saddle": "Ti–N 2.63 Å", "log10_prefactor": 12.7}, {"step": "Ti(N(CH3)2)(Cp)* → Ti(Cp)* + N(CH3)2*", "note": "Its lowest proposed path had no saddle. Any further barrier is the height of a pose on that path over the lowest one.", "rev-vdW-DF2": [-0.87, 0.2, 11.8, 12.2, 12.6], "r²SCAN+rVV10": [-0.88, 0.1, 12.9, 13.1, 13.1], "optB88-vdW": [-0.81, 0.17, 12.2, 12.5, 12.8], "RPBE": [-0.98, 0.0, 13.0, 13.1, 13.1], "log10_prefactor": 14.0}, {"step": "Ti(Cp)* → Ti* + (Cp)*", "note": "Its lowest proposed path only rose, with no saddle, so the barrier is a lower bound for that path.", "rev-vdW-DF2": [1.97, 2.37, -12.2, -7.8, -4.7], "r²SCAN+rVV10": [2.03, 2.47, -13.1, -8.6, -5.4], "optB88-vdW": [1.97, 2.34, -11.8, -7.5, -4.4], "RPBE": [2.16, 2.16, -10.0, -5.9, -3.1], "log10_prefactor": 13.1}, {"step": "N(CH3)2* → CH3NCH2* + H*", "times": "2", "rev-vdW-DF2": [0.35, 1.37, -0.1, 2.2, 3.8], "r²SCAN+rVV10": [0.28, 1.45, -0.9, 1.5, 3.2], "optB88-vdW": [0.37, 1.43, -0.6, 1.8, 3.4], "RPBE": [0.43, 1.5, -1.4, 1.1, 2.9], "bonds_at_the_saddle": "C–H 1.55 Å", "log10_prefactor": 14.3}, {"step": "(Cp)* + H* → CpH*", "rev-vdW-DF2": [-0.06, 0.9, 3.8, 5.4, 6.5], "r²SCAN+rVV10": [-0.08, 0.97, 3.0, 4.7, 5.9], "optB88-vdW": [-0.05, 0.95, 3.2, 4.9, 6.1], "RPBE": [-0.11, 0.87, 4.1, 5.6, 6.7], "bonds_at_the_saddle": "C–H 1.41 Å", "log10_prefactor": 13.3}, {"step": "CpH* → CpH(g)", "rev-vdW-DF2": [1.19, 1.19, 6.4, 8.4, 9.8], "r²SCAN+rVV10": [1.39, 1.39, 4.2, 6.7, 8.3], "optB88-vdW": [1.18, 1.18, 6.5, 8.5, 9.9], "RPBE": [0.11, 0.11, 13.0, 13.1, 13.1], "log10_prefactor": 18.9}, {"step": "CH3NCH2* → CH3NCH2(g)", "times": "3", "rev-vdW-DF2": [1.69, 1.69, 0.9, 3.8, 5.9], "r²SCAN+rVV10": [1.88, 1.88, -1.1, 2.2, 4.5], "optB88-vdW": [1.67, 1.67, 1.1, 4.0, 6.1], "RPBE": [0.7, 0.7, 11.4, 12.5, 13.1], "log10_prefactor": 18.7}, {"step": "2 H* → H2*", "note": "Its top is the highest of several saddles.", "rev-vdW-DF2": [0.77, 0.95, 3.6, 5.5, 6.8], "r²SCAN+rVV10": [0.99, 1.16, 1.5, 3.7, 5.3], "optB88-vdW": [0.72, 0.92, 4.0, 5.9, 7.1], "RPBE": [0.57, 0.84, 4.9, 6.5, 7.7], "bonds_at_the_saddle": "H–H 0.77 Å", "log10_prefactor": 13.9}, {"step": "H2* → H2(g)", "rev-vdW-DF2": [0.05, 0.05, 11.1, 11.0, 11.0], "r²SCAN+rVV10": [0.04, 0.04, 11.2, 11.1, 11.0], "optB88-vdW": [0.06, 0.06, 11.0, 10.9, 10.9], "RPBE": [-0.01, 0.0, 11.7, 11.5, 11.4], "log10_prefactor": 11.5}, {"step": "Ti* → Ti(s)", "reaction_energy_eV": {"rev-vdW-DF2": 0.47, "r²SCAN+rVV10": 0.6, "optB88-vdW": 0.43, "RPBE": 0.49}}, {"step": "1/2 Ti(s) + Si* → 1/2 TiSi2(s)", "times": "2", "reaction_energy_eV": {"rev-vdW-DF2": -0.81, "r²SCAN+rVV10": -0.82, "optB88-vdW": -0.71, "RPBE": -0.78}}]}, {"dose": "SiH2I2", "sum": "2 SiH2I2(g) → 4 HI(g) + 2 Si*", "steps": [{"step": "SiH2I2(g) → SiH2I2*", "times": "2", "rev-vdW-DF2": [-0.49, 0.0, 4.7, 4.6, 4.4], "r²SCAN+rVV10": [-0.49, 0.0, 4.7, 4.6, 4.4], "optB88-vdW": [-0.59, 0.0, 4.7, 4.6, 4.6], "RPBE": [0.23, 0.23, -2.1, -1.5, -1.0]}, {"step": "SiH2I2* → SiHI2* + H*", "times": "2", "note": "In DFT further bonds parted beyond its top.", "rev-vdW-DF2": [-1.32, 0.16, 10.9, 11.2, 11.3], "r²SCAN+rVV10": [-1.37, 0.19, 10.5, 10.8, 11.0], "optB88-vdW": [-1.08, 0.25, 9.9, 10.3, 10.6], "RPBE": [-0.43, 0.4, 8.4, 9.0, 9.5], "bonds_at_the_saddle": "Si–H 1.57 Å", "log10_prefactor": 12.5}, {"step": "SiHI2* → SiHI* + I*", "times": "2", "rev-vdW-DF2": [-0.5, 0.09, 11.4, 11.6, 11.7], "r²SCAN+rVV10": [-0.71, 0.06, 11.8, 11.9, 11.9], "optB88-vdW": [-0.54, 0.02, 12.2, 12.2, 12.3], "RPBE": [-0.98, 0.02, 12.2, 12.2, 12.2], "bonds_at_the_saddle": "Si–I 3.54 Å", "log10_prefactor": 12.4}, {"step": "SiHI* → SiI* + H*", "times": "2", "rev-vdW-DF2": [-0.48, 0.24, 11.2, 11.5, 11.8], "r²SCAN+rVV10": [-0.5, 0.36, 9.9, 10.5, 10.9], "optB88-vdW": [-0.37, 0.36, 9.9, 10.5, 10.9], "RPBE": [-0.46, 0.29, 10.7, 11.2, 11.5], "bonds_at_the_saddle": "Si–H 2.15 Å", "log10_prefactor": 13.7}, {"step": "SiI* → Si* + I*", "times": "2", "rev-vdW-DF2": [-0.3, 0.41, 8.1, 8.8, 9.4], "r²SCAN+rVV10": [-0.35, 0.48, 7.4, 8.2, 8.9], "optB88-vdW": [-0.33, 0.43, 7.8, 8.6, 9.2], "RPBE": [-0.04, 0.48, 7.3, 8.2, 8.8], "bonds_at_the_saddle": "Si–I 3.19 Å", "log10_prefactor": 12.4}, {"step": "H* + I* → HI*", "times": "4", "rev-vdW-DF2": [1.84, 1.86, -5.7, -2.2, 0.2], "r²SCAN+rVV10": [2.05, 2.08, -8.0, -4.1, -1.4], "optB88-vdW": [1.78, 1.8, -5.0, -1.7, 0.7], "RPBE": [1.52, 1.54, -2.2, 0.7, 2.7], "bonds_at_the_saddle": "I–H 1.65 Å", "log10_prefactor": 14.2}, {"step": "HI* → HI(g)", "times": "4", "rev-vdW-DF2": [0.26, 0.26, 11.8, 12.1, 12.3], "r²SCAN+rVV10": [0.26, 0.26, 11.9, 12.2, 12.4], "optB88-vdW": [0.3, 0.3, 11.3, 11.7, 12.0], "RPBE": [-0.07, 0.0, 13.0, 13.1, 13.1], "log10_prefactor": 14.4}]}]}, "competing_reactions": {"fastest_steps_of_each_reactant_and_ligand": {"Ti(N(CH3)2)3(Cp)*": [{"step": "Ti(N(CH3)2)3(Cp)* → Ti(N(CH3)2)3Cp(g)", "rev-vdW-DF2": [1.23, 1.23, 8.7, 10.7, 12.1], "r²SCAN+rVV10": [1.4, 1.4, 6.9, 9.2, 10.9], "optB88-vdW": [1.35, 1.35, 7.4, 9.7, 11.2], "RPBE": [-0.46, 0.0, 13.0, 13.1, 13.1], "log10_prefactor": 21.5}, {"step": "Ti(N(CH3)2)3(Cp)* → Ti(CH3NCH2)(N(CH3)2)2(Cp)* + H*", "values": "as above"}, {"step": "Ti(N(CH3)2)3(Cp)* → Ti(cyclo[CCHCHCHCH])(N(CH3)2)3* + H*", "rev-vdW-DF2": [-0.51, 0.82, 5.5, 6.8, 7.7], "r²SCAN+rVV10": [-0.7, 0.76, 6.1, 7.3, 8.1], "optB88-vdW": [-0.4, 0.95, 4.2, 5.7, 6.7], "RPBE": [0.22, 1.49, -1.6, 0.9, 2.7], "bonds_at_the_saddle": "C–H 1.43 Å", "log10_prefactor": 14.0}], "SiH2I2*": [{"step": "SiH2I2* → SiH2I2(g)", "rev-vdW-DF2": [0.49, 0.49, 12.2, 12.9, 13.1], "r²SCAN+rVV10": [0.49, 0.49, 12.2, 12.9, 13.1], "optB88-vdW": [0.59, 0.59, 11.1, 12.0, 12.6], "RPBE": [-0.23, 0.0, 13.0, 13.1, 13.1], "log10_prefactor": 17.2}, {"step": "SiH2I2* → SiH2I* + I*", "note": "In DFT further bonds parted beyond its top.", "rev-vdW-DF2": [-1.62, 0.03, 12.1, 12.1, 12.1], "r²SCAN+rVV10": [-1.76, 0.05, 11.9, 11.9, 11.9], "optB88-vdW": [-1.47, 0.11, 11.2, 11.4, 11.5], "RPBE": [-1.18, 0.28, 9.5, 9.9, 10.3], "bonds_at_the_saddle": "I–Si 2.48 Å", "log10_prefactor": 12.4}, {"step": "SiH2I2* → SiHI2* + H*", "values": "as above"}], "N(CH3)2*": [{"step": "N(CH3)2* → CH3NCH2* + H*", "values": "as above"}], "(Cp)*": [{"step": "(Cp)* → cyclo[CCHCHCHCH]* + H*", "rev-vdW-DF2": [-0.24, 0.86, 5.6, 7.0, 7.9], "r²SCAN+rVV10": [-0.32, 0.94, 4.7, 6.2, 7.3], "optB88-vdW": [-0.09, 0.89, 5.3, 6.7, 7.7], "RPBE": [0.19, 0.8, 6.3, 7.5, 8.4], "bonds_at_the_saddle": "C–H 1.65 Å", "log10_prefactor": 14.5}, {"step": "(Cp)* → CHCHCHCHCH*", "rev-vdW-DF2": [-0.21, 0.87, 4.2, 5.6, 6.6], "r²SCAN+rVV10": [-0.2, 0.88, 4.1, 5.5, 6.5], "optB88-vdW": [-0.12, 0.97, 3.1, 4.7, 5.9], "RPBE": [0.16, 1.16, 1.1, 3.1, 4.4], "bonds_at_the_saddle": "C–C 2.21 Å", "log10_prefactor": 13.3}]}, "the_precursor_alone": {"about": "One dose and purge of the precursor on the clean face at 400 °C, in rev-vdW-DF2's simulation.", "gases_given_off_less_taken_up_per_nm2": {"H2(g)": 3.0, "Ti(N(CH3)2)3Cp(g)": -0.33}, "left_on_each_nm2": {"Si*": 3.8, "C*": 2.1, "N*": 0.99, "Ti(Cp)*": 0.23, "Ti(cyclo[CCHCHCHCH])*": 0.084}, "one_of_its_routes": "Ti(N(CH3)2)3Cp(g) → Ti(Cp)* + 9 H2(g) + 6 C* + 3 N*", "steps": [{"step": "Ti(N(CH3)2)3Cp(g) → Ti(N(CH3)2)3(Cp)*", "values": "as above"}, {"step": "Ti(N(CH3)2)3(Cp)* → Ti(CH3NCH2)(N(CH3)2)2(Cp)* + H*", "values": "as above"}, {"step": "Ti(CH3NCH2)(N(CH3)2)2(Cp)* → Ti(N(CH3)2)2(Cp)* + CH3NCH2*", "values": "as above"}, {"step": "Ti(N(CH3)2)2(Cp)* → Ti(N(CH3)2)(Cp)* + N(CH3)2*", "values": "as above"}, {"step": "Ti(N(CH3)2)(Cp)* → Ti(Cp)* + N(CH3)2*", "values": "as above"}, {"step": "N(CH3)2* → CH3NCH2* + H*", "times": "2", "values": "as above"}, {"step": "CH3NCH2* → CH3NCH* + H*", "times": "3", "rev-vdW-DF2": [-0.12, 0.59, 8.3, 9.2, 9.8], "r²SCAN+rVV10": [-0.13, 0.67, 7.5, 8.5, 9.2], "optB88-vdW": [-0.13, 0.66, 7.6, 8.5, 9.2], "RPBE": [-0.18, 0.76, 6.5, 7.6, 8.5], "bonds_at_the_saddle": "C–H 1.59 Å", "log10_prefactor": 14.3}, {"step": "CH3NCH* → CH3NC* + H*", "times": "3", "rev-vdW-DF2": [0.24, 0.67, 6.9, 7.9, 8.6], "r²SCAN+rVV10": [0.28, 0.76, 5.9, 7.1, 7.9], "optB88-vdW": [0.31, 0.77, 5.9, 7.1, 7.9], "RPBE": [0.53, 0.96, 3.8, 5.3, 6.4], "bonds_at_the_saddle": "C–H 1.59 Å", "log10_prefactor": 13.8}, {"step": "CH3NC* → CH3N* + C*", "times": "3", "rev-vdW-DF2": [-1.12, 0.8, 5.3, 6.7, 7.7], "r²SCAN+rVV10": [-1.26, 0.82, 5.0, 6.5, 7.6], "optB88-vdW": [-1.23, 0.74, 5.9, 7.2, 8.1], "RPBE": [-1.06, 0.84, 4.9, 6.4, 7.4], "bonds_at_the_saddle": "C–N 1.91 Å", "log10_prefactor": 13.7}, {"step": "CH3N* → CH2N* + H*", "times": "3", "rev-vdW-DF2": [0.24, 0.92, 4.4, 5.8, 6.9], "r²SCAN+rVV10": [0.19, 0.95, 4.0, 5.5, 6.6], "optB88-vdW": [0.31, 0.99, 3.7, 5.2, 6.3], "RPBE": [0.41, 1.07, 2.8, 4.5, 5.7], "bonds_at_the_saddle": "C–H 1.67 Å", "log10_prefactor": 13.9}, {"step": "CH2N* → HCN* + H*", "times": "3", "rev-vdW-DF2": [0.21, 0.83, 5.4, 6.7, 7.7], "r²SCAN+rVV10": [0.2, 0.9, 4.7, 6.2, 7.2], "optB88-vdW": [0.21, 0.86, 5.1, 6.5, 7.4], "RPBE": [0.28, 0.91, 4.6, 6.1, 7.1], "bonds_at_the_saddle": "C–H 1.67 Å", "log10_prefactor": 14.1}, {"step": "HCN* → CH* + N*", "times": "3", "rev-vdW-DF2": [-1.09, 0.76, 5.4, 6.7, 7.7], "r²SCAN+rVV10": [-1.34, 0.71, 5.9, 7.2, 8.1], "optB88-vdW": [-1.13, 0.79, 5.0, 6.4, 7.4], "RPBE": [-1.08, 0.72, 5.8, 7.1, 8.0], "bonds_at_the_saddle": "C–N 1.85 Å", "log10_prefactor": 13.4}, {"step": "CH* → C* + H*", "times": "3", "rev-vdW-DF2": [0.19, 1.5, -1.5, 1.1, 2.9], "r²SCAN+rVV10": [0.19, 1.67, -3.3, -0.5, 1.6], "optB88-vdW": [0.15, 1.51, -1.6, 1.0, 2.8], "RPBE": [0.3, 1.57, -2.3, 0.4, 2.3], "bonds_at_the_saddle": "C–H 1.61 Å", "log10_prefactor": 14.2}, {"step": "2 H* → H2*", "times": "9", "values": "as above"}, {"step": "H2* → H2(g)", "times": "9", "values": "as above"}]}, "by_thermodynamics": {"about": "Each reactant's most favourable overall reaction by itself or with the film, whatever its rate, among the calculated solids and this network's gases, by rev-vdW-DF2's free energy at 300 °C.", "Ti(N(CH3)2)3Cp": {"reaction": "13/3 TiSi2(s) + Ti(N(CH3)2)3Cp(g) → 26/3 SiC(s) + 7/3 TiC(s) + 3 TiN(s) + 23/2 H2(g)", "electronic energy, and free energy at 200, 300 and 400 °C with each gas at 1 bar, in eV": {"rev-vdW-DF2": [-9.27, -16.82, -17.86, -18.92], "r²SCAN+rVV10": [-10.16, -17.71, -18.75, -19.81], "optB88-vdW": [-10.76, -18.32, -19.36, -20.41], "RPBE": [-4.44, -11.99, -13.03, -14.09]}, "agreement": "The functionals agree on the sign at 300 °C, where they differ by up to 6.33 eV, or 37% of its mean size."}, "SiH2I2": {"reaction": "1/2 TiSi2(s) + SiH2I2(g) → 2 Si(s) + 1/2 TiI4(g) + H2(g)", "electronic energy, and free energy at 200, 300 and 400 °C with each gas at 1 bar, in eV": {"rev-vdW-DF2": [-0.34, -0.53, -0.57, -0.6], "r²SCAN+rVV10": [-0.32, -0.51, -0.55, -0.59], "optB88-vdW": [-0.55, -0.74, -0.78, -0.82], "RPBE": [-0.18, -0.37, -0.41, -0.44]}, "agreement": "The functionals agree on the sign at 300 °C, where they differ by up to 0.37 eV, or 64% of its mean size."}}, "decomposition_in_the_gas": {"method": "Single points in Gaussian bases in our DFT code, on PBE0-D3(BJ) structures, for the single steps that a search with the learned potential OrbMol-v2 found likeliest. Saddles have transition-state theory's rates, and bonds that break without one a ceiling, from rejoining at every collision. The rates are for 10 Pa of the vapour in 100 Pa of N2, and are forward ones alone, so less is lost where the products rejoin. Surfaces, chains and routes of several steps aren't counted, and can be far faster. Against 5 measured rates of silanes' and aluminium alkyls' eliminations at high pressure, the rates were off by a mean factor of 18.1 in ωB97M-V, 19.8 in PBE0-D3(BJ) and 86.0 in r²SCAN-D4. As free-energy barriers, in ωB97M-V, 8 differences between them of over 0.2 eV (0.68 on average) were 29% off, and 100% had the right sign. So ωB97M-V missed our pass mark (tenfold, with differences under 50% off and 85% right in sign). No transition metal's rate was checked, nor the slowing at low pressure. These rates aren't in the simulation.", "Ti(N(CH3)2)3Cp": {"fastest_at_400_°C": "Ti(N(CH3)2)3Cp → Ti(CH3NCH2)(N(CH3)2)Cp + HN(CH3)2", "log10 of the calculated channels' forward rate per second at 200, 300 and 400 °C": {"ωB97M-V": [-1.6, 0.9, 2.6], "PBE0-D3(BJ)": [-0.1, 2.1, 3.7], "r²SCAN-D4": [-0.2, 2.0, 3.6], "ωB97M(2)": [-1.1, 1.2, 2.9], "CCSD(T)": [-1.4, 1.0, 2.8]}}, "SiH2I2": {"fastest_at_400_°C": "SiH2I2 → SiHI + HI", "log10 of the calculated channels' forward rate per second at 200, 300 and 400 °C": {"ωB97M-V": [-13.2, -8.7, -5.7], "PBE0-D3(BJ)": [-14.2, -9.5, -6.2], "r²SCAN-D4": [-14.1, -9.3, -6.1], "ωB97M(2)": [-13.8, -9.3, -6.1], "CCSD(T)": [-13.5, -9.0, -5.8]}}}}, "simulated_growth": {"about": "Simulated every 25 °C. Growth is the metal's atoms a nm² in the last cycle, and counts from 0.15. It's unlimited, as in chemical vapour deposition, if it's over 30 or if a dose of the precursor by itself still deposits over a quarter as much after 200 to 1,900 s of it, on the shared steps, which lack any traps or routes that this cycle's add. That deposit may then still be changing, by tenfold or more. What one reactant deposits otherwise is named at about that share, and etching is a net loss of the metal. Such rates assume an endless supply of gas. Self-limited growth needn't be saturated, since the cycle may clear the residues that stop a reactant by itself. A window is where growth is self-limited, the metal's share of the deposit is within 9 at.% of the film's, the precursor doesn't go on depositing with its residues, and no foreign solid is named. One is named only if it's favoured at the end of every dose (in unlimited growth, of the precursor's), among the elements and the incomplete set of compounds, nearly all binary, that were calculated. The face also has to hold over one atom a nm² of each of its foreign elements, even if only in whole ligands, so a solid may be favoured within a window too. Of several, the one that gains most for each of its atoms is named, though another may be more stable. All four functionals put every checked deposition from a halide, a carbonyl or RuO4 too far uphill, by about half of its enthalpy's mean size, so a lack of growth, or etching, may be false even where they agree.", "doubt": "The precursor's carbon has no sink in the model's main runs, so any that stays shuts the face, and limits the growth by assumption. A lack of deposition by the precursor alone, or a window's upper end, is therefore no sign that it's stable. In the other limit, if its carbon can also become graphite with no barrier, which may be too easy, the precursor alone first goes on depositing at 575 °C in rev-vdW-DF2. Only bare C atoms and chains become graphite, so any other fragments can jam the face, and delay that by over 100 K. ", "rev-vdW-DF2": {"outcomes": {"50 to 125 °C": "no growth of TiSi2, with solid Si3N4 favoured", "150 °C": "no growth of TiSi2, with solid TiN favoured", "175 to 275 °C": "no growth of TiSi2, with solid Si3N4 favoured", "300 to 650 °C": "no growth of TiSi2, with solid SiC favoured"}, "°C": [100, 150, 200, 250, 300, 350, 400], "Ti in a cycle": [0, 0, 0, 0, 0, 0, 0], "Si in a cycle": [0, 0, 0, -0.0057, 0, 0, 0], "Ti from the precursor alone, with no sink for its carbon": [0, 0, 0, 0, 0, 0, 0], "Ti from the precursor alone, if its residues can form solids, and its carbon graphite, with no barrier": [0, 0, 0, 0, 0, 0, 0], "C left in broken ligands by its first dose": [4.9, 4.3, 3.0, 2.3, 2.1, 2.1, 2.5], "at_400_°C_where_the_cycles_give_no_growth": {"left_on_each_nm2": {"Si*": 13, "C*": 2.6, "N*": 0.84, "Ti(cyclo[CCHCHCHCH])*": 0.2}, "most_limiting_step": "None was confirmed. Making Ti(cyclo[CCHCHCHCH])* → Ti* + cyclo[CCHCHCHCH]* ten times faster both ways raises the growth a few cycles later from 0.00071 to 0.0061, the most of 27 tried that pile up no residue, but that gain fades. Over the last 20 of 200 more cycles the mean growth is -1e-05 with that haste, and 0.00037 without. No other step was followed so long."}}, "r²SCAN+rVV10": {"outcomes": {"50 to 75 °C": "no growth of TiSi2, with solid TiN favoured", "100 to 350 °C": "no growth of TiSi2, with solid Si3N4 favoured", "375 to 650 °C": "no growth of TiSi2, with solid SiC favoured"}, "°C": [100, 150, 200, 250, 300, 350, 400], "Ti in a cycle": [0, 0, 0, 0, 0, 0, 0], "Si in a cycle": [0, 0, 0, 0, 0, 0, 0], "Ti from the precursor alone, with no sink for its carbon": [0, 0, 0, 0, 0, 0, 0], "Ti from the precursor alone, if its residues can form solids, and its carbon graphite, with no barrier": [0, 0, 0, 0, 0, 0, 0], "C left in broken ligands by its first dose": [10, 6.5, 4.8, 3.7, 3.0, 2.5, 2.4], "at_400_°C_where_the_cycles_give_no_growth": {"left_on_each_nm2": {"Si*": 14, "C*": 2.4, "N*": 0.98, "Ti(cyclo[CCHCHCHCH])*": 0.25}, "most_limiting_step": "None was confirmed. Making Ti(cyclo[CCHCHCHCH])* → Ti* + cyclo[CCHCHCHCH]* ten times faster both ways raises the growth a few cycles later from 0.00016 to 0.0022, the most of 32 tried that pile up no residue, but that gain fades. Over the last 20 of 200 more cycles the mean growth is 0.00036 with that haste, and 0.00021 without. No other step was followed so long."}}, "optB88-vdW": {"outcomes": {"50 °C": "no growth of TiSi2, with solid Si3N4 favoured", "75 to 125 °C": "no growth of TiSi2, with solid TiN favoured", "150 to 225 °C": "no growth of TiSi2, with solid Si3N4 favoured", "250 to 275 °C": "no growth of TiSi2, with solid SiC favoured", "300 to 350 °C": "no growth of TiSi2, with solid Si3N4 favoured", "375 to 650 °C": "no growth of TiSi2, with solid SiC favoured"}, "°C": [100, 150, 200, 250, 300, 350, 400], "Ti in a cycle": [0, 0, 0, 0, 0, 0, 0], "Si in a cycle": [0, 0, 0, 0, 0, 0, 0], "Ti from the precursor alone, with no sink for its carbon": [0, 0, 0, 0, 0, 0, 0], "Ti from the precursor alone, if its residues can form solids, and its carbon graphite, with no barrier": [0, 0, 0, 0, 0, 0, 0.005], "C left in broken ligands by its first dose": [3.0, 3.7, 3.6, 2.6, 2.1, 2.0, 2.1], "at_400_°C_where_the_cycles_give_no_growth": {"left_on_each_nm2": {"Si*": 13, "C*": 3.1, "N*": 0.74, "Ti(cyclo[CCHCHCHCH])*": 0.092}, "most_limiting_step": "None was confirmed. Making Ti(cyclo[CCHCHCHCH])* → Ti* + cyclo[CCHCHCHCH]* ten times faster both ways raises the growth a few cycles later from 0.00078 to 0.002, the most of 26 tried that pile up no residue, but that gain fades. Over the last 20 of 200 more cycles the mean growth is 1.5e-05 with that haste, and 8.7e-05 without. No other step was followed so long."}}, "RPBE": {"outcomes": {"50 to 650 °C": "no growth of TiSi2"}, "°C": [100, 150, 200, 250, 300, 350, 400], "Ti in a cycle": [0, 0, 0, 0, 0, 0, 0], "Si in a cycle": [0, 0, 0, 0, 0, 0, 0], "Ti from the precursor alone, with no sink for its carbon": [0, 0, 0, 0, 0, 0, 0], "Ti from the precursor alone, if its residues can form solids, and its carbon graphite, with no barrier": [0, 0, 0, 0, 0, 0, 0], "C left in broken ligands by its first dose": [0, 0, 0, 0, 0, 0, 0], "at_400_°C_where_the_cycles_give_no_growth": {"left_on_each_nm2": {"Si*": 3.8}}}, "rev-vdW-DF2, if every adsorbate crowds every other": {"50 to 650 °C": "no growth of TiSi2"}, "rev-vdW-DF2, if a metal atom can join or leave the film with one halogen, as at a kink": {"50 to 275 °C": "no growth of TiSi2, with solid Si3N4 favoured", "300 to 650 °C": "no growth of TiSi2, with solid SiC favoured"}}, "one_simulated_cycle": {"about": "Cycle 100 of rev-vdW-DF2's simulation at 400 °C, on each nm². Only the largest amounts are given.", "doses": [{"dose": "Ti(N(CH3)2)3Cp", "gases_given_off_less_taken_up": {"SiI2(g)": 0.008}, "left_after_its_purge": {"Si*": 13, "C*": 2.6, "N*": 0.84, "Ti(cyclo[CCHCHCHCH])*": 0.21}, "change_in_solids": {}}, {"dose": "SiH2I2", "gases_given_off_less_taken_up": {"H2(g)": 0.14, "SiH2I2(g)": -0.14, "SiI2(g)": 0.13}, "left_after_its_purge": {"Si*": 13, "C*": 2.6, "N*": 0.84, "Ti(cyclo[CCHCHCHCH])*": 0.2}, "change_in_solids": {}}]}, "simulated_window_up_to_400_°C": {"rev-vdW-DF2": "none", "r²SCAN+rVV10": "none", "optB88-vdW": "none", "RPBE": "none", "agreement": "No functional has one.", "rev-vdW-DF2, if every adsorbate crowds every other": "none", "rev-vdW-DF2, if a metal atom can join or leave the film with one halogen, as at a kink": "none"}}